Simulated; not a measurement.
{"formula": "FeAlBr6", "space_group": "Cm", "property": "electric field gradients and quadrupole couplings", "method": {"name": "r²SCAN+U+rVV10 (U = 2.5 eV on Fe)", "program": "dft", "known_error": "In our tests on 74 crystals, none a known magnet or with a U, 83 quadrupole couplings lay typically 10% from the measured ones, but small ones can be far off, and in four salts with nearly degenerate d orbitals Fe's Mössbauer splittings were mostly 1.6 to 3 times too large."}, "notes": ["The gradients are for atoms at rest. Vzz is the tensor's principal value of largest size. A coupling is the size of eQVzz/h, for the isotope's tabulated quadrupole moment Q (Stone, IAEA, INDC(NDS)-0833, 2021). A site's number counts its element's sites in the structure's order.", "The gradients are those of the magnetic state, whose order, uneven filling of the orbitals or slight distortion can give a site a gradient or an asymmetry that the structure's symmetry forbids. Where it makes a site's atoms differ, the largest is given. An NQR line leaves out the hyperfine field of that order, which would split it.", "The remaining notes are on the crystal's structure and ground state.", "In our tests on five chlorides and bromides, the gap in r²SCAN with a U was up to 1.5 eV too narrow.", "r²SCAN+U+rVV10 can choose the wrong magnetic order, or give one to a crystal that really has none."], "caution": "Some of these results are doubtful; see the notes after them.", "values": {"sites": {"Fe": {"Vzz_1e21_V_per_m2": 8.93, "asymmetry": 0.93}, "Al": {"Vzz_1e21_V_per_m2": -2.94, "asymmetry": 0.82, "isotope": "27Al", "quadrupole_coupling_size_MHz": 10.4, "highest_NQR_line_MHz": 2.84}, "Br1": {"Vzz_1e21_V_per_m2": 30.0, "asymmetry": 0.1, "Vzz_axis": "towards a neighbouring Al", "isotope": "79Br", "quadrupole_coupling_size_MHz": 224, "highest_NQR_line_MHz": 112}, "Br2": {"Vzz_1e21_V_per_m2": 31.7, "asymmetry": 0.03, "Vzz_axis": "towards a neighbouring Al", "isotope": "79Br", "quadrupole_coupling_size_MHz": 237, "highest_NQR_line_MHz": 118}, "Br3": {"Vzz_1e21_V_per_m2": 19.9, "asymmetry": 0.12, "Vzz_axis": "towards a neighbouring Fe", "isotope": "79Br", "quadrupole_coupling_size_MHz": 149, "highest_NQR_line_MHz": 74.5}, "Br4": {"Vzz_1e21_V_per_m2": 19.8, "asymmetry": 0.2, "Vzz_axis": "towards a neighbouring Fe", "isotope": "79Br", "quadrupole_coupling_size_MHz": 148, "highest_NQR_line_MHz": 74.5}, "Br5": {"Vzz_1e21_V_per_m2": -25.5, "asymmetry": 0.21, "Vzz_axis": "at 90° to its shortest bond (to Al)", "isotope": "79Br", "quadrupole_coupling_size_MHz": 190, "highest_NQR_line_MHz": 95.8}}}, "structure": {"cell": {"a": 12.579, "b": 7.284, "c": 7.21, "beta": 125.06}, "sites": [["Fe", "2a", 0, 0, 0], ["Al", "2a", 0.3069, 0, 0.1481], ["Br", "2a", 0.3464, 0, 0.8799], ["Br", "2a", 0.4754, 0, 0.5137], ["Br", "2a", 0.8219, 0, 0.6352], ["Br", "2a", 0.9689, 0, 0.2835], ["Br", "4b", 0.1572, 0.2432, 0.0712]], "relaxed_in": "r²SCAN+U+rVV10 (U = 2.5 eV on Fe)", "starting_structure": "a guess, made by putting other elements into another crystal's structure, and relaxing or resizing it with learned potentials"}, "ground_state": {"method": "r²SCAN+U+rVV10", "program": "dft", "energy_above_hull_meV_per_atom": 61, "magnetic_order": "antiferromagnetic"}, "notes_on_the_results": {"notes": ["By Löwdin's projections, Br1's p orbital along the axis of Vzz holds 1.61 electrons, and the two across it 1.89 each on average; Br2's p orbital along the axis of Vzz holds 1.61 electrons, and the two across it 1.89 each on average; Br5's p orbital along the axis of Vzz holds 1.91 electrons, and the two across it 1.71 each on average. These counts move charge from anions to cations, so they compare only between sites with like neighbours, and to about 0.03 electron. In our tests such counts followed large changes of a gradient, but not always those of about 10%.", "Where the asymmetry is near 1, Vzz's sign and axis say little."]}, "run_times": {"this_property": ["r²SCAN+U+rVV10 single point with electric field gradients (16 atoms, 72 k-points, spin-polarised): 59 s on 16 vCPUs (Intel Xeon).", "r²SCAN+U+rVV10 single point (16 atoms, 72 k-points, spin-polarised): 58 s on 16 vCPUs (Intel Xeon).", "Together these used 31 vCPU-minutes."]}}